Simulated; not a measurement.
{"formula": "SrMg2F6", "space_group": "P-31m", "property": "Bader charges", "method": {"name": "r²SCAN, with Bader's analysis of the density", "program": "our DFT code", "known_error": "In our tests on over 100 crystals, our DFT code's and VASP's mean charges of an element differed by 0.01 e in the median, and by about 0.3 e at most, in perchlorates, where our DFT code's match a calculation with all the electrons."}, "notes": ["A Bader charge is not an oxidation state: in a salt it's usually smaller, and in an alloy it also counts how the atoms share the space.", "Our own script averages the atoms' charges, and gives any maximum of the density on a bond between two like atoms of a non-metal or metalloid to those atoms.", "The remaining notes are on the crystal's structure and ground state.", "The gap of a halide in r²SCAN is typically 25 to 35% too narrow, by our tests."], "structure": {"cell": {"a": 5.227, "c": 5.181}, "sites": [["Sr", "1a", 0, 0, 0], ["Mg", "2d", "1/3", "2/3", 0.5], ["F", "6k", 0.3681, 0, 0.2904]], "relaxed_in": "r²SCAN", "starting_structure": "a calculated one from the Alexandria database"}, "values": {"mean_charges_e": {"Sr": 1.76, "Mg": 1.79, "F": -0.89}, "mean_basin_volumes_Å3": {"Sr": 17.5, "Mg": 4.4, "F": 16.0}}, "ground_state": {"method": "r²SCAN", "program": "our DFT code", "energy_above_hull_meV_per_atom": 21, "magnetic_order": "none"}, "run_times": {"this_property": ["Our DFT code, r²SCAN single point with Bader charges (9 atoms, 7×7×7 k-mesh): 6 s on 4 vCPUs (AMD EPYC)."]}}